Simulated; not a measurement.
{"formula": "Bi2TeSe2", "space_group": "R-3m", "property": "vacancy", "of": {"defect": "Te vacancy", "charge": 0}, "method": {"name": "r²SCAN+rVV10 supercell, relaxed in a fixed cell", "program": "dft", "known_error": "In 25 pure metals the vacancy's energy was 0.3 eV from the measured one on average and up to 1.1 eV off, and five vacancies other than O's in compounds with a gap were 0.2 to 1.1 eV too low; no alloy or metallic compound was checked, and of magnetic compounds only two oxides, whose O vacancies were 0.3 and 0.9 eV too high."}, "notes": ["It is in a supercell of 60 atoms that repeats every 12.7 Å.", "In the compound the chemical potential of Te is at most its element's, and wherever it is lower, the vacancy costs less by as much.", "Only the neutral defect was calculated, though in a crystal with a gap a charged one may cost less.", "The values leave out spin–orbit coupling.", "The remaining notes are on the crystal's structure and ground state.", "The ground state's two gaps alone don't show whether spin–orbit coupling has inverted the bands.", "Without spin–orbit coupling, the gap in r²SCAN+rVV10 of a compound of Pb, Bi or Po can be far wider than the real one, as it is in PbTe and Bi₂Te₃.", "With spin–orbit coupling a gap in r²SCAN+rVV10 is usually too narrow, unless the bands are inverted, so it needn't be nearer the real one than the gap without."], "caution": "The crystal's structure or ground state is in some doubt; see the notes after the results.", "structure": {"cell": {"a": 4.236, "c": 29.873}, "sites": [["Bi", "6c", 0, 0, 0.4043], ["Te", "3a", 0, 0, 0], ["Se", "6c", 0, 0, 0.2122]], "relaxed_in": "r²SCAN+rVV10", "starting_structure": "a calculated one from the Materials Project"}, "values": {"formation_energy_with_its_atom_put_in_its_element_eV": 2.15, "the_same_with_no_atom_moved_eV": 2.38, "element_as": "trigonal Te (space group P3_121)", "change_of_net_moment_muB": 0.0}, "ground_state": {"method": "r²SCAN+rVV10", "program": "dft", "energy_above_hull_meV_per_atom": 41, "magnetic_order": "none"}, "notes_on_the_results": {"notes": ["Relaxing moves the nearest atoms: 6 Bi by 0.12 Å inwards on average.", "The crystal's gap in r²SCAN+rVV10 is 0.99 eV, and the vacancy leaves 2.0 electrons in it, about 0.4 eV above the valence band.", "A learned potential (PET-OMat) gave DFT its first guess, and found no other low minimum by pushing the atoms around this vacancy.", "The remaining notes are on the crystal's structure and ground state.", "Another structure of this formula, one from the Materials Project in space group R3m, lies 40 meV per atom below the crystal."]}, "run_times": {"this_property": ["The learned potential PET-OMat, relaxations of a supercell with a vacancy (59 atoms, 1 defect position): 24 s on 16 vCPUs (Intel Xeon).", "r²SCAN+rVV10 relaxation in a fixed cell, 2 runs (9 k-points): 49 s (60 atoms, 6 steps) and 57 s (59 atoms, 5 steps) on 16 vCPUs (AMD EPYC).", "r²SCAN+rVV10 single point, 4 runs (59 atoms): from 24 s (9 k-points) to 56 s (3×3×3 k-mesh) on 16 vCPUs (AMD EPYC), summing to 3.0 min.", "r²SCAN+rVV10 single point, 2 runs (5 atoms): 9 s (108 k-points) and 16 s (324 k-points) on 4 vCPUs (AMD EPYC).", "Together these used 85 vCPU-minutes.", "Its runs, timed or not, include those on the perfect crystal, but not any shared ones behind its element's energy."]}}